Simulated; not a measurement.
{"formula": "W2MoAl", "space_group": "Ama2", "property": "electric field gradients and quadrupole couplings", "method": {"name": "r²SCAN", "program": "dft", "known_error": "In our tests on 74 crystals, 83 quadrupole couplings of various elements lay typically 10% from the measured ones, and within 25% four times in five, though small ones can be far off."}, "notes": ["The gradients are for atoms at rest. Vzz is the tensor's principal value of largest size. A coupling is the size of eQVzz/h, for the isotope's tabulated quadrupole moment Q (Stone, IAEA, INDC(NDS)-0833, 2021). A site's number counts its element's sites in the structure's order.", "Spin–orbit coupling is left out, which can move the gradients at and beside W. In our tests it moved some heavy elements' by next to nothing, and Bi's in Bi₂Se₃ by over half.", "We haven't compared a gradient at W1 and W2 with measurement, so the known error doesn't cover it."], "caution": "Some of these results are doubtful; see the notes after them.", "structure": {"cell": {"a": 4.984, "b": 7.004, "c": 7.004}, "sites": [["W", "4a", 0, 0, 0], ["W", "4b", 0.25, 0.1242, 0.373], ["Mo", "4b", 0.25, 0.3746, 0.1228], ["Al", "4b", 0.25, 0.2484, 0.7487]], "relaxed_in": "r²SCAN", "starting_structure": "a calculated one from the Open Quantum Materials Database"}, "values": {"sites": {"W1": {"Vzz_1e21_V_per_m2": 7.39, "asymmetry": 0.04}, "W2": {"Vzz_1e21_V_per_m2": 12.9, "asymmetry": 0.15}, "Mo": {"Vzz_1e21_V_per_m2": 6.24, "asymmetry": 0.12, "isotope": "95Mo", "quadrupole_coupling_size_MHz": 3.32, "highest_NQR_line_MHz": 0.992}, "Al": {"Vzz_1e21_V_per_m2": -0.2, "asymmetry": 0.93, "Vzz_axis": "at 63° to its shortest bond (to Mo)", "isotope": "27Al", "quadrupole_coupling_size_MHz": 0.695, "highest_NQR_line_MHz": 0.186}}}, "ground_state": {"method": "r²SCAN", "program": "dft", "energy_above_hull_meV_per_atom": 17, "magnetic_order": "none"}, "notes_on_the_results": {"notes": ["By Löwdin's projections, Al's p orbital along the axis of Vzz holds 0.86 electrons, and the two across it 0.85 each on average. These counts move charge from anions to cations, so they compare only between sites with like neighbours, and to about 0.03 electron. In our tests an imbalance of under 0.2 electron followed the gradient poorly.", "At W1, W2 and Mo, a coarser mesh of k-points may change the gradient by up to a quarter, or by 0.04 × 10²¹ V/m² where it is small.", "Where the asymmetry is near 1, Vzz's sign and axis say little."]}, "run_times": {"this_property": ["r²SCAN single point with electric field gradients, 2 runs (8 atoms): 15 s (1,458 k-points) and 32 s (3,240 k-points) on 16 vCPUs (AMD EPYC).", "r²SCAN single point (8 atoms, 700 k-points): 35 s on 4 vCPUs (AMD EPYC).", "Together these used 15 vCPU-minutes."]}}